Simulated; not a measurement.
{"formula": "NiCr2S4", "space_group": "C2/m", "property": "Bader charges", "method": {"name": "r²SCAN, with Bader's analysis of the density", "program": "our DFT code", "known_error": "In our tests on over 100 crystals, our DFT code's and VASP's mean charges of an element differed by 0.01 e in the median, and by about 0.3 e at most, in perchlorates, where our DFT code's match a calculation with all the electrons."}, "notes": ["A Bader charge is not an oxidation state: in a salt it's usually smaller, and in an alloy it also counts how the atoms share the space.", "Our own script averages the atoms' charges, and gives any maximum of the density on a bond between two like atoms of a non-metal or metalloid to those atoms.", "The remaining notes are on the crystal's structure and ground state.", "A real form can lie above another if it is made at high pressure or temperature. DFT can also misrank two forms, as r²SCAN puts rutile above anatase, and hcp Co above bcc.", "r²SCAN's large moments can open a gap in a chalcogenide or pnictide of Fe, Co or Ni that is really a metal, as FeSe is, though a real gap may also be over twice as wide.", "r²SCAN can choose the wrong magnetic order, or give one to a crystal that really has none."], "caution": "The crystal's structure or ground state is in some doubt; see the notes after the results.", "values": {"mean_charges_e": {"Ni": 0.86, "Cr": 1.38, "S": -0.91}, "mean_basin_volumes_Å3": {"Ni": 10.2, "Cr": 9.4, "S": 21.0}}, "structure": {"cell": {"a": 12.469, "b": 3.445, "c": 5.898, "beta": 117}, "sites": [["Ni", "2a", 0, 0, 0], ["Cr", "4i", 0.262, 0, 0.2818], ["S", "4i", 0.1208, 0, 0.4474], ["S", "4i", 0.3656, 0, 0.0214]], "relaxed_in": "r²SCAN", "starting_structure": "a calculated one from the Materials Project"}, "ground_state": {"method": "r²SCAN", "program": "our DFT code", "energy_above_hull_meV_per_atom": 10, "magnetic_order": "antiferromagnetic"}, "notes_on_the_results": {"notes": ["The remaining notes are on the crystal's structure and ground state.", "The crystal lies 10 meV per atom above another structure of this formula, one from our own calculations in space group I4_1md.", "Against the structure on which the magnetic orders were first compared, the lowest one's relaxation strains the crystal by up to 1.7% and shifts atoms by up to 0.06 Å."]}, "run_times": {"this_property": ["Our DFT code, r²SCAN single point with Bader charges (14 atoms, 216 k-points, spin-polarised): 19 s on 16 vCPUs (AMD EPYC)."]}}